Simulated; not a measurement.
{"formula": "CsPdCl3", "space_group": "Ibam", "property": "spin–orbit splittings at the band edges", "method": {"name": "r²SCAN with spin–orbit coupling", "program": "dft", "known_error": "In our tests on 11 semiconductors with no atom heavier than tellurium, r²SCAN's split-off energies were typically 5% under the measured ones (in Carrier and Wei, arXiv:cond-mat/0403409), while its gaps are usually too narrow, and its spin splittings have had only one test against measurement (Sakano et al., arXiv:1205.3005)."}, "notes": ["The bands, and so the gap, were made self-consistent with spin–orbit coupling, with no atom moved.", "The crystal has an inversion, which with time reversal keeps every level twofold, so no band's spins are split.", "Coordinates of k are in the reciprocal axes of the conventional cell.", "The remaining notes are on the crystal's structure and ground state.", "In our tests on compounds of Rh, Ir, Pd, Pt or Au with oxygen or a halogen, the gap in r²SCAN+rVV10 was typically 30 to 50% narrower than HSE06's, which may itself be too wide."], "structure": {"cell": {"a": 10.597, "b": 13.689, "c": 8.204}, "sites": [["Cs", "8g", 0, 0.1767, 0.25], ["Pd", "8j", 0.1462, 0.4487, 0], ["Cl", "8j", 0.062, 0.6064, 0], ["Cl", "8j", 0.1522, 0.0065, 0], ["Cl", "8j", 0.2215, 0.292, 0]], "relaxed_in": "r²SCAN+rVV10", "starting_structure": "a calculated one from the Materials Project"}, "values": {"r²SCAN_gap_without_the_coupling_eV": 1.69, "r²SCAN_gap_with_the_coupling_eV": 1.66, "valence_top_at": "zone-boundary point k = (0, 1, 0)", "conduction_bottom_at": "zone-boundary point k = (0, 1, 0)", "valence_spin_splitting_meV": 0, "valence_spin_splitting_coefficient_α_eV_Å": 0, "conduction_spin_splitting_meV": 0, "conduction_spin_splitting_coefficient_α_eV_Å": 0}, "ground_state": {"method": "r²SCAN+rVV10", "program": "dft", "energy_above_hull_meV_per_atom": 48, "magnetic_order": "none"}, "notes_on_the_results": {"notes": ["Without the coupling, neither edge is a threefold level that lies clear of the other bands, so no split-off energy is given.", "The remaining notes are on the crystal's structure and ground state.", "The crystal lies 48 meV per atom above another structure of this formula, one from the Materials Project in space group Pm-3m."]}, "run_times": {"this_property": ["r²SCAN single point, 2 runs (20 atoms): 16 s (3×3×3 k-mesh) and 25 s (72 k-points) on 4 vCPUs (AMD EPYC).", "r²SCAN single point with band energies (20 atoms, 3×3×3 k-mesh, bands at 35 k-points): 11 s on 16 vCPUs (AMD EPYC).", "r²SCAN single point with band energies (20 atoms, 3×3×3 k-mesh, bands at 4 k-points): 17 s on 4 vCPUs (AMD EPYC).", "r²SCAN+SOC single point with band energies (20 atoms, 3×3×3 k-mesh, with a search for the band edges over many further k-points): 21 s on 16 vCPUs (AMD EPYC).", "Together these used 12 vCPU-minutes."]}}